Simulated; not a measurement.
{"formula": "BaMn2PN", "space_group": "Cmcm", "property": "magnetocrystalline anisotropy and orbital moments", "method": {"name": "r²SCAN with spin–orbit coupling, in the projected form, by second variation, without the spins' canting", "program": "dft", "known_error": "On insulators with first-row d³ or high-spin d⁵ ions in our tests, it missed the measured anisotropy by up to 0.35 meV per magnetic atom. On eight of those in the DFT code, second variation missed by up to 0.13 meV, which was half of that crystal's measured value, and gave the wrong sign for one with a tiny anisotropy. r²SCAN has no unique form for spins that can tilt. On 60 random magnets with small cells, in the DFT code but with older PAW data and coarser k-meshes, the spin–orbit part in its multicollinear form, which we trust less, differed from the projected form's by a median of 21%, and had the other sign for 6."}, "notes": ["The anisotropy is for 0 K, and includes the dipolar energy. We haven't tested the orbital moments against measurements.", "The remaining notes are on the crystal's structure and ground state.", "r²SCAN can choose the wrong magnetic order, or give one to a crystal that really has none."], "caution": "The crystal's structure or ground state is in some doubt; see the notes after the results.", "values": {"anisotropy_constant_MJ_per_m3": 0.52, "anisotropy_energy_meV_per_magnetic_atom": 0.15, "easy_axis": "b", "hard_axis": "c", "direction_is_clear_of_the_known_error": false, "orbital_moments_μB": {"spins along b": {"Mn": 0.002}, "spins along a": {"Mn": 0.005}}}, "structure": {"cell": {"a": 5.493, "b": 12.582, "c": 5.423}, "sites": [["Ba", "4c", 0, 0.2471, 0.25], ["Mn", "8e", 0.2676, 0, 0], ["P", "4c", 0, 0.8856, 0.25], ["N", "4c", 0, 0.5633, 0.25]], "relaxed_in": "r²SCAN", "starting_structure": "a calculated one from the Alexandria database"}, "ground_state": {"method": "r²SCAN", "program": "dft", "energy_above_hull_meV_per_atom": 24, "magnetic_order": "antiferromagnetic"}, "notes_on_the_results": {"notes": ["In the calculated order, spins are opposed in all of the Mn–Mn pairs at 2.55 Å and in all at 2.71 Å. The real crystal's pattern can be another.", "Spin–orbit coupling is added to the collinear state by second variation. In r²SCAN the spin moments within atomic spheres are Mn ±3.33 μB. Without spin–orbit coupling, and on a rough k-mesh, the gap is about 0.4 eV.", "The easiest direction comes out as b. Spins along a cost 0.152 meV per magnetic atom more, and along c, the hardest, 0.177. The barrier between the first two is K = 0.52 MJ/m³, to within about 0.02 from the k-points and their smearing. In our tests on insulators semilocal functionals have missed by as much as this K, so which direction is easiest is in some doubt.", "In meV per magnetic atom, the energy along a less that along b is made of +0.078 from spin–orbit coupling in second variation and +0.074 from the dipolar fields between the atoms (without a sample's shape). Half the change in each element's spin–orbit energy is Ba +0.002, Mn +0.072, P +0.003, N +0.001. That splits what two elements cause together equally between them, and would add up to the first part if second order were exact.", "Orbital moments are means over a site's atoms, projected on orthogonalised (Löwdin) atomic orbitals, in second variation, and positive where parallel to the atom's spin.", "The dipolar part is summed over the spin density of the run without spin–orbit coupling. It leaves out each atom's field on itself, taking an atom to be all the points that lie nearest to it. With touching spheres as the atoms, it would be +0.086 meV per magnetic atom, in place of +0.074.", "In its projected form, r²SCAN sees the spin density only along the direction that is being tested, so a tilt of the spins away from that direction has no exchange field. Symmetry lets the spins cant when they lie along some of these directions. The projected form leaves out the energy of that canting, which can exceed the whole anisotropy, and reverse its sign. Second variation in the multicollinear form, which includes canting but can also give an ion a false anisotropy, above all one of spin ½, would make the whole energy along a less that along b +0.153 meV per magnetic atom, in place of +0.152.", "The finest k-mesh has 720 points, with a smearing of 0.05 eV. The directions are compared by their free energies at that smearing. The PAW data and the cutoff, of 561 eV, are the defaults of the DFT code.", "The remaining notes are on the crystal's structure and ground state.", "Without a U, the gap in r²SCAN of a compound with moments on an open d shell can be several times too narrow."]}, "run_times": {"this_property": ["r²SCAN single point (10 atoms, 90 k-points, spin-polarised): 20 s on 4 vCPUs (Intel Xeon).", "NumPy and SciPy, dipolar sum over the spin density: 6 s on 4 vCPUs (Intel Xeon).", "r²SCAN single point with force-theorem magnetic anisotropy, continued from the converged state, 2 runs (10 atoms, 90 k-points, 720-point k-mesh for the non-self-consistent bands, spin-polarised): 2.3 to 3.0 min each on 4 vCPUs (Intel Xeon).", "Together these used 23 vCPU-minutes."]}}